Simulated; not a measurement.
{"formula": "PaNpVO6", "space_group": "P-31c", "property": "relaxed structure and formation energy", "method": {"name": "r²SCAN", "program": "dft", "known_error": "On compounds of Pa to Cm in our tests, with or without rVV10, it missed over 50 measured formation enthalpies by 0.07 to 0.08 eV per atom and 147 volumes by 2.2% on average."}, "notes": ["A learned potential took the relaxation's first steps, and DFT finished it. No distortion of lower symmetry was looked for, except any that an order of spins or orbitals brings, so the crystal may be unstable against one.", "The values with spin–orbit coupling rest on a further run, with no atom moved and the spins started along c. All the others leave it out. With Pa to Cm we haven't tested the coupling's effect on the formation energy against measurement, and it can differ much between functionals and between programs.", "The hull is built from a list of measured and predicted phases of these elements, in the same method. Most of those were relaxed by a learned potential and then loosely by DFT, which in a few left the potential's cell as it was.", "In our tests the cohesive energies of 22 transition metals missed by 0.4 eV per atom on average, and a compound carries its elements' errors in proportion.", "In our tests the cohesive energies of Th to Cm missed by up to 1 eV per atom.", "Our list of phases has no other structure of this formula, so none was compared.", "Few compounds of Pa have been made, so a missing competing phase is likelier than usual.", "A partly filled 5f shell has several states in r²SCAN, and a calculation can end in one that is up to 0.1 eV per atom above the lowest, with another gap and another ranking of the magnetic orders.", "The moments on neptunium are the spins alone, without the orbital moment, which opposes the spin and is usually as large or larger. The real moments on neptunium, and their order, may be quite different, or they may vanish.", "Protactinium and neptunium have no stable isotopes, so this crystal is radioactive.", "r²SCAN can choose the wrong magnetic order, or give one to a crystal that really has none."], "caution": "Some of these results are doubtful; see the notes after them.", "structure": {"cell": {"a": 5.432, "c": 9.634}, "sites": [["Pa", "2c", "1/3", "2/3", 0.25], ["Np", "2b", 0, 0, 0], ["V", "2d", "2/3", "1/3", 0.25], ["O", "12i", 0.0235, 0.3549, 0.6354]], "relaxed_in": "r²SCAN", "before_relaxation": {"source": "a calculated one from the Alexandria database", "space_group": "P-31c", "cell": {"a": 5.481, "c": 9.644}, "sites": [["Pa", "2c", "1/3", "2/3", 0.25], ["Np", "2b", 0, 0, 0], ["V", "2d", "2/3", "1/3", 0.25], ["O", "12i", 0.0179, 0.348, 0.634]]}}, "values": {"formation_energy_eV_per_atom": -3.364, "energy_above_hull_meV_per_atom": 117, "cohesive_energy_eV_per_atom": 6.97, "band_gap_eV": 0.36, "gap_is_direct": true, "least_direct_gap_eV": 0.36, "density_g_per_cm3": 8.3, "volume_Å3_per_atom": 13.68, "magnetic_order": "ferromagnetic", "kind_of_order_is_decided_in_this_method": true, "net_moment_μB_per_formula_unit": 5.0, "formation_energy_with_spin_orbit_eV_per_atom": -3.375, "band_gap_with_spin_orbit_eV": 0.39, "dimensions_of_bonding": 3, "is_polar": false, "nearest_neighbours_Å": {"V–O": 2.02, "Pa–O": 2.18, "Np–O": 2.28}, "neighbours": {"Pa": "6 O at 2.18 Å [PaO₆ octahedron, angles 79 to 97°]", "Np": "6 O at 2.28 Å [NpO₆ octahedron]", "V": "6 O at 2.02 Å [VO₆ octahedron, angles 87 to 93°]", "O": "1 V at 2.02 Å, 1 Pa at 2.18 Å and 1 Np at 2.28 Å"}, "shortest_distances_of_other_pairs_Å": {"Pa–V": 3.14, "Pa–Np": 3.95, "Np–V": 3.95}, "lowest_mixture_of_other_formulas": [{"formula": "PaNp3O8", "space_group": "Cmmm", "share_of_atoms": 0.444, "formation_energy_eV_per_atom": -3.8, "structure_is_by_analogy": true}, {"formula": "PaVO4", "space_group": "P2/c", "share_of_atoms": 0.296, "formation_energy_eV_per_atom": -3.371, "structure_is_from": "our own calculations"}, {"formula": "V5O9", "space_group": "P-1", "share_of_atoms": 0.173, "formation_energy_eV_per_atom": -2.67}, {"formula": "Pa2O5", "space_group": "R-3m", "share_of_atoms": 0.086, "formation_energy_eV_per_atom": -3.848, "structure_is_from": "our own calculations"}], "energy_above_that_mixture_meV_per_atom": 117}, "notes_on_the_results": {"notes": ["Through its 6 O, Pa shares edges with 3 V, and corners with 6 Np. Through its 6 O, Np shares corners with 6 Pa and 6 V. Through its 6 O, V shares edges with 3 Pa, and corners with 6 Np.", "The formation energy is relative to tetragonal Pa, α-Np, bcc V and O₂ molecules.", "The gap depends on the magnetic order: on the k-points of the final runs in r²SCAN, an order with opposed spins at +11.4 meV per Np or V atom has a gap about 0.4 eV wider than the given order's.", "The band gap is direct, at Γ. Both edges of the gap belong to the majority spin. r²SCAN puts the filled 5f levels of neptunium too high and the empty ones too low, so the real gap may be much wider than r²SCAN's, as it was by 1.5 to 2 eV in our tests of three dioxides.", "Spin–orbit coupling changes the gap by at most a third, and on average narrows the direct gaps by under a third of the least one, so the bands are taken not to be inverted by it."]}, "run_times": {"relaxation_and_ground_state": ["The learned potential PET-OMat, first guess at the structure, which DFT may not use (18 atoms): 7 s on 4 vCPUs (Intel Xeon).", "r²SCAN single point, 8 runs (18 atoms): from 28 s (75 k-points, light settings) to 1.8 min (75 k-points, spin-polarised, light settings) on 4 vCPUs (Intel Xeon), summing to 9.8 min.", "r²SCAN single point, 8 runs (spin-polarised): from 20 s (36 atoms, 54 k-points, light settings) to 8.1 min (72 atoms, 48 k-points) on 16 vCPUs, summing to 23 min.", "r²SCAN relaxation, 4 runs (spin-polarised): from 40 s (18 atoms, 75 k-points, 6 steps) to 41 min (72 atoms, 3×3×3 k-mesh, 18 steps) on 16 vCPUs, summing to 48 min.", "r²SCAN single point with band energies, 2 runs (18 atoms, 192 k-points, spin-polarised): 49 s (bands at 3 k-points) and 62 s (bands at 72 k-points) on 16 vCPUs (Intel Xeon).", "r²SCAN single point with band energies (18 atoms, 75 k-points, bands at 8 k-points, spin-polarised): 88 s on 4 vCPUs (Intel Xeon).", "r²SCAN+SOC single point with band energies, 2 runs (18 atoms, 75 k-points): 2.3 min (bands at 8 k-points) and 6.0 min (with a search for the band edges over many further k-points) on 16 vCPUs (Intel Xeon).", "Together these used 22 vCPU-hours."]}}